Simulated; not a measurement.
{"title": "Ligand swap with a co-reactant, on α-cristobalite SiO₂(101) with 4.9 single silanols per nm²: first TaF₅ monomer binds at O–H and loses F as HF; and in this step GeH₄ swaps H for the grafted group's F", "sort": "ligand swap with a co-reactant", "process": "Steps of this sort occur in a co-reactant's half-cycle of atomic layer deposition. These molecules and this surface are one of many combinations that were calculated for comparison, and need not be a working process.", "equation": "O–TaF₄* + GeH₄ → O–TaHF₃* + GeH₃F", "notation": "A star marks what is bound to the surface. The atoms before a grafted atom count the surface's hydrogens that its ligands have taken, and it may be bonded to more.", "surface": "α-cristobalite SiO₂(101) with 4.9 single silanols per nm², carrying the product of O–H* + TaF₅ → O–TaF₄* + HF. Its Ta atom is bonded to one O and one OH of the face's own", "molecules": ["TaF₅, tantalum pentafluoride", "GeH₄, germane"], "series": [{"series": "on α-cristobalite SiO₂(101) with 4.9 single silanols per nm²: first TaL₅ binds at O–H and loses L as HL; and in this step GeH₄ swaps H for the grafted group's L", "what_changes": "the ligand L", "here": "F"}, {"series": "on α-cristobalite SiO₂(101) with 4.9 single silanols per nm²: first TaF₅ monomer binds at O–H and loses F as HF; and in this step a molecule swaps H for the grafted group's F", "what_changes": "the molecule", "here": "GeH₄"}], "method": {"slab": "The slab was cut from the bulk crystal, with two sheets of tetrahedra. Its lowest layers are held at the bulk's places, and their cut bonds are capped with H. Its top was annealed with the learned potential PET-MAD-S 1.6, and r²SCAN+rVV10 then chose among several forms. The cell has r²SCAN+rVV10's own lattice constants. For this record DFT relaxed all but the 40 held atoms of the slab's 116 (TaSi₃₂H₁₅O₆₄F₄), in a periodic cell of 12.86 by 12.86 Å at 99° (1.63 nm²) that is 27.5 Å high. Any DFT that went into making the slab beforehand, as for its lattice constants, was done in our DFT code, another plane-wave PAW code.", "dft": "Plane-wave PAW DFT in VASP 6.6.1, with a cutoff of 500 eV, the Γ point alone, Gaussian smearing of 0.01 eV and a dipole correction. Each gas is one molecule in a box, at the same cutoff. The PAW datasets are VASP's F_GW_new, Ge_d, H_GW, O_GW_new, Si and Ta_sv_GW, whose projectors are applied in real space on slabs. Structures were converged on r²SCAN+rVV10's own forces, to 0.03 eV/Å unless a doubt says otherwise, by our optimiser, in which a learned potential only chooses the next point. Each energy is then a single point from a fresh start, with its total moment held at a whole number. Where a closed shell on a slab had orbitals that polarise easily, or a narrow gap, a start with opposed moments was tried too, and a triplet if that won, if the gap was narrow or, in r²SCAN+rVV10, if one atom had filled and empty levels close together. A molecule with a small gap was tried at other total moments. Other methods began from r²SCAN+rVV10's moments, and on a slab kept an open shell's total. The lowest state is given, and that search can miss a lower one. The values in HSE06-D3(BJ), rev-vdW-DF2 and RPBE are such single points on r²SCAN+rVV10's structures, and not those methods' own minima or saddles. RPBE has no dispersion term, so can put a state that dispersion binds, as it does a large adsorbed molecule, far too high. Short launches in RPBE start each run, seed its spins, and print the charges of r²SCAN+rVV10's orbitals, which they then hold still. Their energies and forces, of which VASP can warn, aren't used.", "search": "Paths were searched with the potential PET-MAD (PET-MAD-S 1.6, learned from r²SCAN without spin), with D3(BJ) added. From 4 choices of reacting atoms it relaxed 224 poses with the bonds half made, tried to climb from 33 of them to saddles, and drove the bonds from 20 other starts, and found 42 paths, repeats included. A second learned potential made 173 further searches for saddles and relaxed 200 poses of the adsorbed gas. The path that is given began as the second potential's proposal. 6 of the lowest paths were then tried in DFT. The record gives one that runs downhill from the gas if there is one, and otherwise the lowest, preferring those without side reactions. Each saddle has a negative curvature in DFT, and was followed down on both sides. A lower path, or another reaction altogether, may exist. Any barrier between the gas and the path's start wasn't searched for in DFT.", "zero_point_terms": "They are harmonic, from the vibrations of 13 atoms at and around the reacting bonds, with all the others held. Each is for r²SCAN+rVV10's own states, and needn't suit a method whose value is between others. DFT's are from central differences of 0.03 Å, which soften the turning of an X–H, so that a free H₂'s or HF's reads up to about 200i cm⁻¹. "}, "known_errors": ["This sort of step hasn't been checked against measurements. Where 17 of our saddles' energies from the gas were set against experiments, mostly for small molecules on silicon and metals, r²SCAN+rVV10 was off by 0.38 eV on average (70% of their mean size), and too low in 16. On the same structures the error was 0.30 eV (55%) in rev-vdW-DF2, 0.28 eV (51%) in RPBE. These checks, and any counts of repeated searches, are from calculations in our DFT code, another code. On our DFT code's structures for 81 cases, VASP's barriers and energies differed from that code's by a mean 0.016 eV in r²SCAN+rVV10 (1.4% of their mean size), by 0.009 eV or less in HSE06-D3(BJ) and RPBE (under 1%), and by 0.031 eV in rev-vdW-DF2 (3%). In the 38 quickest of 64 cases that were repeated whole, r²SCAN+rVV10's values differed by a median 0.013 eV (1%). But three of those searches ended with another path or site, and had values up to fourfold, or 1.5 eV, apart.", "In 97 random steps of this kind, searched with one potential, a second search with twice the tries found a path more than 0.1 eV lower, or one with no barrier, in 16, where barriers averaged 0.9 eV. Three slower ones hadn't ended, and neither search can find a mechanism that wasn't among its routes.", "In our DFT code, a finer k-mesh moved barriers and reaction energies by under 0.01 eV on average (under 1%), and by 0.17 eV at most.", "Energies are electronic ones, extrapolated to no smearing, with no zero-point, thermal or entropy terms and no spin–orbit coupling. They hold for this slab and coverage, and the slab's size wasn't varied for this case."], "reacting_bonds": {"site_and_mechanism": "through a ring of four atoms", "bonds_to_form": ["Ta112–H118", "Ge117–F113"], "bonds_to_break": ["H118–Ge117"], "bonds_free_to_break_or_stay": ["Ta112–F113"]}, "outcome": "One saddle was found on the path. The path's largest rise is from the adsorbed complex to the products apart.", "values": [{"quantity": "barrier", "definition": "The energy of the saddle less that of the adsorbed complex. The path itself starts 0.08 eV above the latter, and no barrier between those two was calculated.", "eV": {"r²SCAN+rVV10": 1.59, "HSE06-D3(BJ)": 1.67, "rev-vdW-DF2": 1.62, "RPBE": 1.77}, "agreement": "The slab's 3 methods with dispersion span 0.08 eV, or 5% of r²SCAN+rVV10's value.", "zero_point_term_to_add_eV": {"r²SCAN+rVV10": 0.03}}, {"quantity": "saddle's energy from the gas", "definition": "The energy of the saddle less that of the reactants apart. It's negative where the saddle lies below the gas's level.", "eV": {"r²SCAN+rVV10": 1.25, "HSE06-D3(BJ)": 1.28, "rev-vdW-DF2": 1.3, "RPBE": 1.86}, "agreement": "The slab's 3 methods with dispersion agree on the sign, and span 0.05 eV, or 4% of r²SCAN+rVV10's value. RPBE, without dispersion, has the same sign as r²SCAN+rVV10.", "zero_point_term_to_add_eV": {"r²SCAN+rVV10": 0.07}}, {"quantity": "reverse barrier", "definition": "The energy of the saddle less that of the path's end.", "eV": {"r²SCAN+rVV10": 0.16, "HSE06-D3(BJ)": 0.22, "rev-vdW-DF2": 0.15, "RPBE": 0.18}, "agreement": "The slab's 3 methods with dispersion span 0.07 eV, or 44% of r²SCAN+rVV10's value.", "zero_point_term_to_add_eV": {"r²SCAN+rVV10": -0.01}}, {"quantity": "largest rise", "definition": "Each method's own largest rise from one state to a later one, between the reactants and the products, among the states that it calculated. In r²SCAN+rVV10 it's from the adsorbed complex to the products apart.", "eV": {"r²SCAN+rVV10": 1.95, "HSE06-D3(BJ)": 1.88, "rev-vdW-DF2": 1.85, "RPBE": 1.86}, "agreement": "The slab's 3 methods with dispersion span 0.10 eV, or 5% of r²SCAN+rVV10's value.", "zero_point_term_to_add_eV": {"r²SCAN+rVV10": -0.03}}, {"quantity": "adsorption energy", "definition": "The energy of the adsorbed complex less that of the reactants apart. It's negative where the gas binds, before it reacts. Only places near the reacting sites were searched.", "eV": {"r²SCAN+rVV10": -0.34, "HSE06-D3(BJ)": -0.39, "rev-vdW-DF2": -0.32, "RPBE": 0.09}, "agreement": "The slab's 3 methods with dispersion agree on the sign, and span 0.07 eV, or 21% of r²SCAN+rVV10's value. RPBE, without dispersion, has the opposite sign to r²SCAN+rVV10.", "zero_point_term_to_add_eV": {"r²SCAN+rVV10": 0.03}}, {"quantity": "reaction energy", "definition": "The energy of the products apart less that of the reactants apart. It's negative where the step releases energy. The surface after was relaxed from this path's end, and may not be in its lowest form.", "eV": {"r²SCAN+rVV10": 1.61, "HSE06-D3(BJ)": 1.48, "rev-vdW-DF2": 1.53, "RPBE": 1.43}, "agreement": "The slab's 3 methods with dispersion agree on the sign, and span 0.13 eV, or 8% of r²SCAN+rVV10's value. RPBE, without dispersion, has the same sign as r²SCAN+rVV10.", "zero_point_term_to_add_eV": {"r²SCAN+rVV10": 0.0}}, {"quantity": "reaction energy before anything leaves", "definition": "The energy of the path's end less that of the reactants apart.", "eV": {"r²SCAN+rVV10": 1.09, "HSE06-D3(BJ)": 1.06, "rev-vdW-DF2": 1.15, "RPBE": 1.68}, "agreement": "The slab's 3 methods with dispersion agree on the sign, and span 0.09 eV, or 8% of r²SCAN+rVV10's value. RPBE, without dispersion, has the same sign as r²SCAN+rVV10.", "zero_point_term_to_add_eV": {"r²SCAN+rVV10": 0.07}}, {"quantity": "desorption energy of what leaves", "definition": "The energy of the products apart less that of the path's end. It includes the surface's relaxation afterwards, and no barrier to it was searched for.", "eV": {"r²SCAN+rVV10": 0.52, "HSE06-D3(BJ)": 0.42, "rev-vdW-DF2": 0.38, "RPBE": -0.25}, "agreement": "The slab's 3 methods with dispersion agree on the sign, and span 0.14 eV, or 27% of r²SCAN+rVV10's value. RPBE, without dispersion, has the opposite sign to r²SCAN+rVV10.", "zero_point_term_to_add_eV": {"r²SCAN+rVV10": -0.07}}], "rate_constants": {"about": "log₁₀ of rates in s⁻¹ over one saddle at one site, by harmonic transition-state theory. Each takes its method's energies, and r²SCAN+rVV10's quantum vibrations of the atoms that the zero-point terms cover, with those under 50 cm⁻¹ raised to that. The spread is that of the methods with dispersion. It isn't the whole error, since tunnelling, other paths, anharmonic motion and the other atoms' entropy are left out. None is given where a barrier is too low for the theory, or from a molecule that the method binds by under 3kT. They haven't been checked against measurements, and aren't rates of growth or etching.", "tables": [{"of": "From the gas over the saddle. It's for a free site and an ideal gas at 1 Torr, and holds while adsorbed molecules mostly desorb again. None is given where they would mostly fill the site. The products lie above this saddle, so the whole step can be far slower.", "rates": [{"celsius": 100, "log10_per_second": {"r²SCAN+rVV10": -15.8, "HSE06-D3(BJ)": -16.2, "rev-vdW-DF2": -16.4, "RPBE": -24.0}, "spread_in_decades": 0.6}, {"celsius": 200, "log10_per_second": {"r²SCAN+rVV10": -12.0, "HSE06-D3(BJ)": -12.3, "rev-vdW-DF2": -12.5, "RPBE": -18.5}, "spread_in_decades": 0.5}, {"celsius": 300, "log10_per_second": {"r²SCAN+rVV10": -9.5, "HSE06-D3(BJ)": -9.8, "rev-vdW-DF2": -9.9, "RPBE": -14.9}, "spread_in_decades": 0.4}, {"celsius": 400, "log10_per_second": {"r²SCAN+rVV10": -7.7, "HSE06-D3(BJ)": -7.9, "rev-vdW-DF2": -8.1, "RPBE": -12.3}, "spread_in_decades": 0.4}]}, {"of": "From the adsorbed complex over the saddle. The molecule can desorb instead, so this doesn't rank gases by how readily they react. The products lie above this saddle, so the whole step can be far slower.", "rates": [{"celsius": 100, "log10_per_second": {"r²SCAN+rVV10": -10.5, "HSE06-D3(BJ)": -11.6, "rev-vdW-DF2": -10.9, "RPBE": null}, "spread_in_decades": 1.1}, {"celsius": 200, "log10_per_second": {"r²SCAN+rVV10": -6.0, "HSE06-D3(BJ)": -6.8, "rev-vdW-DF2": -6.3, "RPBE": null}, "spread_in_decades": 0.8}, {"celsius": 300, "log10_per_second": {"r²SCAN+rVV10": -3.0, "HSE06-D3(BJ)": -3.7, "rev-vdW-DF2": -3.2, "RPBE": null}, "spread_in_decades": 0.7}, {"celsius": 400, "log10_per_second": {"r²SCAN+rVV10": -0.9, "HSE06-D3(BJ)": -1.5, "rev-vdW-DF2": -1.1, "RPBE": null}, "spread_in_decades": 0.6}]}, {"of": "Backwards from the path's end over the saddle. The molecule can desorb instead, so this doesn't rank gases by how readily they react.", "rates": [{"celsius": 100, "log10_per_second": {"r²SCAN+rVV10": 10.0, "HSE06-D3(BJ)": 9.3, "rev-vdW-DF2": 10.2, "RPBE": null}, "spread_in_decades": 0.9}, {"celsius": 200, "log10_per_second": {"r²SCAN+rVV10": 10.5, "HSE06-D3(BJ)": 9.9, "rev-vdW-DF2": 10.6, "RPBE": null}, "spread_in_decades": 0.7}, {"celsius": 300, "log10_per_second": {"r²SCAN+rVV10": 10.7, "HSE06-D3(BJ)": 10.3, "rev-vdW-DF2": 10.8, "RPBE": null}, "spread_in_decades": 0.5}, {"celsius": 400, "log10_per_second": {"r²SCAN+rVV10": 10.9, "HSE06-D3(BJ)": 10.5, "rev-vdW-DF2": 11.0, "RPBE": null}, "spread_in_decades": 0.5}]}]}, "notes": ["A separate search over sites and conformers found no product of this equation alone that lies more than 0.05 eV below this path's.", "HSE06-D3(BJ)'s exact exchange is on VASP's coarser grid (PRECFOCK = Fast). "], "states": {"about": "All of these are r²SCAN+rVV10's, unless a key names another method. An atom's number is its place in the cell, and a bonded neighbour is any atom within about 1.3 times the sum of the covalent radii, which at a saddle can be a mere contact. Energies count from the surface before the step, with any arriving gas far away. An imaginary wavenumber is from DFT's curvature along a direction that the optimiser's model gave, so its size is roughly a lower limit. Stiff vibrations are the harmonic ones above 1300 cm⁻¹, of the atoms around the reacting bonds alone. A slab's gap and edges are those of the whole thin slab at its k-points, surface states and underside included, so they aren't the material's own. Where a molecule has no bound empty level, its LUMO is a state of its box. The dipole is the whole cell's, and is positive where its positive end is on top. Bader's charges are from VASP's smooth valence density, in basins that critic2 found, and in tests lay up to 0.23 e from those of our DFT code (about 6% of Si's, and 10% of H's). ", "in_order": [{"state": "the surface before the step", "is": "a minimum", "lengths_Å": {"Ta112–F113": 1.84}, "stiff_vibrations_per_cm": [3735], "bonded_neighbours_Å": {"Ta112": "F113 1.84, F116 1.89, F115 1.90, F114 1.91, O98 1.91, O104 2.29", "F113": "Ta112 1.84"}, "bader_charges_e": {"Ta112": 3.14, "F113": -0.6}, "gap_eV": {"r²SCAN+rVV10": 5.0, "HSE06-D3(BJ)": 6.3}, "band_edges_from_the_vacuum_eV": {"r²SCAN+rVV10": {"highest_filled": -8.42, "lowest_empty": -3.42}, "HSE06-D3(BJ)": {"highest_filled": -9.36, "lowest_empty": -3.06}}, "dipole_e_Å": -0.36}, {"state": "the arriving gas", "is": "a molecule of GeH₄", "lengths_Å": {"H118–Ge117": 1.52}, "stiff_vibrations_per_cm": [2157, 2172, 2174, 2176], "bonded_neighbours_Å": {"Ge117": "H119 1.52, H120 1.52, H118 1.52, H121 1.52", "H118": "Ge117 1.52"}, "bader_charges_e": {"Ge117": 1.25, "H118": -0.31}, "homo_lumo_gap_eV": {"r²SCAN+rVV10": 8.41, "HSE06-D3(BJ)": 8.66}}, {"state": "the adsorbed complex", "is": "a minimum off the path, the lowest that was found with the gas whole, which may lie at another site", "energy_eV": -0.34, "lengths_Å": {"H118–Ge117": 1.52, "H121–H108": 1.6, "Ge117–H108": 2.74}, "stiff_vibrations_per_cm": [2079, 2171, 2194, 2205, 3376], "bonded_neighbours_Å": {"H108": "O104 0.98", "Ge117": "H119 1.52, H120 1.52, H118 1.52, H121 1.54", "H118": "Ge117 1.52", "H121": "Ge117 1.54"}, "bader_charges_e": {"H108": 0.68, "Ge117": 1.26, "H118": -0.29, "H121": -0.35, "sum over the atoms from the gas": 0.06}, "gap_eV": {"r²SCAN+rVV10": 5.05, "HSE06-D3(BJ)": 6.33}, "dipole_e_Å": -0.29}, {"state": "the path's start", "is": "a minimum", "energy_eV": -0.26, "lengths_Å": {"Ta112–H118": 3.44, "Ge117–F113": 3.24, "H118–Ge117": 1.52, "Ta112–F113": 1.84}}, {"state": "the saddle", "is": "a saddle", "energy_eV": 1.25, "lengths_Å": {"Ta112–H118": 1.84, "Ge117–F113": 1.99, "H118–Ge117": 1.88, "Ta112–F113": 2.08}, "angles_deg": {"Ge117–H118–Ta112": 118, "F113–Ta112–H118": 66, "H118–Ge117–F113": 67, "Ta112–F113–Ge117": 103}, "stiff_vibrations_per_cm": [1659, 2123, 2140, 2199, 3695], "bonded_neighbours_Å": {"Ta112": "H118 1.84, F116 1.88, F115 1.92, F114 1.93, F113 2.08, O98 1.91, O104 2.33", "F113": "Ge117 1.99, Ta112 2.08", "Ge117": "H120 1.52, H121 1.53, H119 1.53, H118 1.88, F113 1.99", "H118": "Ta112 1.84, Ge117 1.88"}, "bader_charges_e": {"Ta112": 3.01, "F113": -0.72, "Ge117": 1.53, "H118": -0.42}, "gap_eV": {"r²SCAN+rVV10": 4.44, "HSE06-D3(BJ)": 5.42}, "dipole_e_Å": -0.18}, {"state": "the path's end", "is": "a minimum", "energy_eV": 1.09, "lengths_Å": {"Ta112–H118": 1.76, "Ge117–F113": 1.83, "H118–Ge117": 2.6, "Ta112–F113": 2.22}, "stiff_vibrations_per_cm": [1853, 2188, 2223, 2241, 3739], "bonded_neighbours_Å": {"Ta112": "H118 1.76, F116 1.88, F114 1.91, F115 1.93, F113 2.22, O98 1.91, O104 2.45", "F113": "Ge117 1.83, Ta112 2.22", "Ge117": "H121 1.51, H120 1.51, H119 1.52, F113 1.83", "H118": "Ta112 1.76"}, "bader_charges_e": {"Ta112": 2.95, "F113": -0.73, "Ge117": 1.57, "H118": -0.4}, "gap_eV": {"r²SCAN+rVV10": 4.78, "HSE06-D3(BJ)": 5.88}, "dipole_e_Å": -0.08}, {"state": "the surface after the step", "is": "a minimum", "lengths_Å": {"Ta112–H118": 1.75}, "stiff_vibrations_per_cm": [1979, 3763], "bonded_neighbours_Å": {"Ta112": "H118 1.75, F116 1.88, F115 1.89, F114 1.90, O98 1.90, O104 2.40", "H118": "Ta112 1.75"}, "bader_charges_e": {"Ta112": 2.91, "H118": -0.38}, "gap_eV": {"r²SCAN+rVV10": 4.47, "HSE06-D3(BJ)": 5.81}, "band_edges_from_the_vacuum_eV": {"r²SCAN+rVV10": {"highest_filled": -8.35, "lowest_empty": -3.88}, "HSE06-D3(BJ)": {"highest_filled": -9.27, "lowest_empty": -3.46}}, "dipole_e_Å": -0.3}, {"state": "the leaving gas", "is": "a molecule of GeH₃F", "lengths_Å": {"Ge117–F113": 1.75}, "stiff_vibrations_per_cm": [2160, 2178, 2181], "bonded_neighbours_Å": {"F113": "Ge117 1.75", "Ge117": "H119 1.52, H121 1.52, H120 1.52, F113 1.75"}, "bader_charges_e": {"F113": -0.72, "Ge117": 1.63}, "homo_lumo_gap_eV": {"r²SCAN+rVV10": 7.67, "HSE06-D3(BJ)": 8.41}}]}, "structures": {"about": "Positions in Å of the reacting groups and the atoms that hold them, with the vacuum along +z. The slab is periodic in its plane, so two bonded atoms may be printed a cell apart. The minima and saddles are r²SCAN+rVV10's.", "the path's start": "O98 1.76 11.20 13.83; O104 4.70 11.69 14.19; Ta112 2.82 11.30 15.41; F113 1.50 11.03 16.66; F114 3.34 9.48 15.14; F115 2.72 13.20 15.40; F116 4.23 11.39 16.67; Ge117 -0.71 8.85 15.72; H118 0.67 8.64 15.11; H119 -1.15 10.29 15.45; H120 -0.63 8.61 17.22; H121 -1.69 7.89 15.08", "the saddle": "O98 1.65 11.21 13.76; O104 4.70 11.62 14.22; Ta112 2.68 11.42 15.36; F113 0.99 12.35 16.14; F114 3.46 9.67 15.13; F115 2.97 13.29 15.11; F116 3.51 11.48 17.04; Ge117 -0.31 10.85 16.32; H118 1.46 10.26 16.13; H119 -1.35 11.96 16.17; H120 -0.21 10.36 17.75; H121 -0.57 9.80 15.24", "the path's end": "O98 1.61 11.16 13.80; O104 4.73 11.67 14.24; Ta112 2.61 11.34 15.43; F113 0.78 12.39 16.13; F114 3.50 9.67 15.15; F115 2.81 13.24 15.18; F116 3.47 11.51 17.08; Ge117 -0.83 11.53 16.25; H118 1.45 10.28 16.23; H119 -1.73 12.75 16.25; H120 -0.75 10.79 17.57; H121 -0.92 10.67 15.01"}, "run_times": ["search for the lowest product with the learned potential PET-MAD and D3(BJ), 2 runs (118 to 121 atoms): 182 to 775 s each on 16 vCPUs (AMD EPYC, Intel Xeon).", "first guesses at the step's saddles with the learned potential PET-MAD and D3(BJ), 2 runs (118 to 121 atoms): 335 to 392 s each on 16 vCPUs (AMD EPYC, Intel Xeon).", "relaxations with a learned potential, and not DFT, 3 runs (116 to 121 atoms): 15 to 49 s each on one shared H100.", "checks of the proposed structures with the learned potential PET-MAD and D3(BJ), 3 runs (118 to 121 atoms): 32 to 187 s each on 8 vCPUs (AMD EPYC, Intel Xeon).", "r²SCAN+rVV10 relaxation in VASP, with the learned potential PET-MAD choosing the steps, 15 runs (112 to 121 atoms): 262 to 720 s each on 32 vCPUs (AMD EPYC, Intel Xeon).", "r²SCAN+rVV10 single point in VASP, after a rough start in RPBE, 18 runs (112 to 121 atoms): 289 to 1,443 s each on 32 vCPUs (AMD EPYC, Intel Xeon).", "r²SCAN+rVV10 relaxation of a molecule in VASP, with the learned potential PET-MAD choosing the steps, 3 runs (5 to 6 atoms): 114 to 268 s each on 8 vCPUs (AMD EPYC).", "r²SCAN+rVV10 single point of a molecule in VASP, after a rough start in RPBE, 3 runs (5 to 6 atoms): 102 to 239 s each on 8 vCPUs (AMD EPYC, Intel Xeon).", "search for the step's paths with the learned potential PET-MAD and D3(BJ) (121 atoms): 2,797 s on 16 vCPUs (AMD EPYC).", "searches for saddles and their ends with a learned potential, and not DFT, 3 runs (121 atoms): 27 to 75 s each on one shared H100.", "turning groups about their bonds, with no energies: 3 s on 4 vCPUs (AMD EPYC).", "r²SCAN+rVV10 search for saddles and their ends in VASP, with the learned potential PET-MAD choosing the steps (121 atoms): 8,509 s on 32 vCPUs (Intel Xeon).", "rev-vdW-DF2 single point of a molecule in VASP, after a rough start in RPBE, 2 runs (5 atoms): 46 s each on 8 vCPUs (AMD EPYC, Intel Xeon).", "RPBE single point of a molecule in VASP, after a rough start in RPBE, 2 runs (5 atoms): 28 to 32 s each on 8 vCPUs (AMD EPYC, Intel Xeon).", "HSE06-D3(BJ) single point of a molecule in VASP, after a rough start in RPBE, 2 runs (5 atoms): 36 to 37 s each on 8 vCPUs (AMD EPYC, Intel Xeon).", "rev-vdW-DF2 single point in VASP, after a rough start in RPBE, 5 runs (116 to 121 atoms): 348 to 832 s each on 16 vCPUs (AMD EPYC, Intel Xeon).", "RPBE single point in VASP, after a rough start in RPBE, 5 runs (116 to 121 atoms): 205 to 651 s each on 16 vCPUs (AMD EPYC, Intel Xeon).", "HSE06-D3(BJ) single point in VASP, after a rough start in RPBE, 5 runs (116 to 121 atoms): 614 to 2,403 s each on 32 vCPUs (AMD EPYC, Intel Xeon).", "r²SCAN+rVV10 force constants by finite differences in VASP, 5 runs (116 to 121 atoms): 5,671 to 15,978 s each on 32 vCPUs (AMD EPYC, Intel Xeon).", "r²SCAN+rVV10 force constants by finite differences in VASP, 2 runs (5 atoms): 965 to 1,235 s each on 8 vCPUs (AMD EPYC, Intel Xeon)."]}